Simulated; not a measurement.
{"formula": "Cs3LiF4", "space_group": "C2/m", "property": "relaxed structure and formation energy", "method": {"name": "r²SCAN", "program": "dft", "known_error": "On oxides and halides in our tests, it missed measured formation enthalpies by 0.07 eV per atom and volumes by 1% on average. Its competing phases and elements may have used any of our builds. Put on one zero, their energies agreed within 0.13 meV per atom in nine of ten, but about one magnetic run in fifty ended in another state."}, "notes": ["A learned potential took the relaxation's first steps, and DFT finished it. No distortion of lower symmetry was looked for, except any that an order of spins or orbitals brings, so the crystal may be unstable against one.", "The hull is built from a list of measured and predicted phases of these elements, in the same method. Most of those were relaxed by a learned potential and then loosely by DFT, which in a few left the potential's cell as it was.", "A label such as Cs1 counts that element's sites, in the structure's order.", "The formation energy is relative to bcc Cs, bcc Li and F₂ molecules.", "Our list of phases has no other structure of this formula, so none was compared.", "The relaxed crystal is itself among the listed phases, one from the Materials Project.", "The gap of a halide in r²SCAN is typically 25 to 35% too narrow, by our tests."], "structure": {"cell": {"a": 13.677, "b": 6.038, "c": 8.869, "beta": 104.09}, "sites": [["Cs", "4i", 0.0721, 0, 0.7335], ["Cs", "4i", 0.1906, 0, 0.1485], ["Cs", "4i", 0.3672, 0, 0.5979], ["Li", "4i", 0.4198, 0, 0.0415], ["F", "4g", 0, 0.2681, 0], ["F", "4i", 0.1442, 0, 0.4526], ["F", "4i", 0.2956, 0, 0.8946], ["F", "4i", 0.4122, 0, 0.2528]], "relaxed_in": "r²SCAN", "before_relaxation": {"source": "a calculated one from the Materials Project", "space_group": "C2/m", "cell": {"a": 13.653, "b": 6.034, "c": 8.866, "beta": 103.95}, "sites": [["Cs", "4i", 0.0721, 0, 0.733], ["Cs", "4i", 0.19, 0, 0.1474], ["Cs", "4i", 0.3668, 0, 0.5978], ["Li", "4i", 0.4197, 0, 0.0422], ["F", "4g", 0, 0.2685, 0], ["F", "4i", 0.1437, 0, 0.451], ["F", "4i", 0.2959, 0, 0.8953], ["F", "4i", 0.412, 0, 0.2531]]}}, "values": {"formation_energy_eV_per_atom": -2.926, "energy_above_hull_meV_per_atom": 12, "cohesive_energy_eV_per_atom": 3.82, "band_gap_eV": 6.65, "gap_is_direct": false, "least_direct_gap_eV": 6.68, "density_g_per_cm3": 4.5, "volume_Å3_per_atom": 22.2, "magnetic_order": "none", "dimensions_of_bonding": 3, "is_polar": false, "nearest_neighbours_Å": {"Li–F": 1.87, "Cs–F": 2.89}, "neighbours": {"Cs1": "7 F at 2.89 to 3.21 Å [distorted CsF₇ pentagonal bipyramid]", "Cs2": "7 F at 2.92 to 3.08 Å", "Cs3": "6 F at 2.99 to 3.27 Å [CsF₆ octahedron, angles 82 to 97°; 2 more F at 3.85 Å]", "Li": "4 F (3 at 1.87 and 1 at 1.90 Å) [LiF₄ tetrahedron, angles 97 to 115°]", "F1": "2 Li at 1.87 Å (83° apart) and 4 Cs (2 at 3.08 and 2 at 3.21 Å)", "F2": "6 Cs at 2.89 to 3.05 Å", "F3 and F4": "1 Li at 1.87 to 1.90 Å and 5 Cs at 2.94 to 3.27 Å"}, "shortest_distances_of_other_pairs_Å": {"Li–Li": 2.48, "Cs–Li": 3.49, "Cs–Cs": 3.64}, "lowest_mixture_of_other_formulas": [{"formula": "CsF", "space_group": "Fm-3m", "share_of_atoms": 0.5, "formation_energy_eV_per_atom": -2.856, "structure_is_from": "the Materials Project"}, {"formula": "CsLiF2", "space_group": "C2/c", "share_of_atoms": 0.5, "formation_energy_eV_per_atom": -3.019, "structure_is_from": "the Materials Project"}], "energy_above_that_mixture_meV_per_atom": 12}, "notes_on_the_results": {"notes": ["Through its 4 F, Li shares an edge with 1 Li. That count leaves out Cs.", "No moments survive from a start with parallel spins.", "The band gap is indirect, from the zone-boundary point k = (1, 0, 0) to Γ. The least direct gap lies at Γ. Here k is in the reciprocal axes of the conventional cell."]}, "run_times": {"relaxation_and_ground_state": ["r²SCAN single point (16 atoms, 30 k-points, spin-polarised): 10 s on 4 vCPUs (Intel Xeon).", "r²SCAN single point (16 atoms, 120 k-points): 10 s on 16 vCPUs (Intel Xeon).", "r²SCAN relaxation (16 atoms, 30 k-points, 4 steps): 4 s on 16 vCPUs (AMD EPYC).", "r²SCAN single point with band energies (16 atoms, 30 k-points, bands at 78 k-points): 19 s on 16 vCPUs (Intel Xeon).", "r²SCAN single point with band energies (16 atoms, 30 k-points, bands at 20 k-points): 11 s on 4 vCPUs (Intel Xeon).", "Together these used 10 vCPU-minutes."]}}